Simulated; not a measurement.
{"formula": "Ag2GeSbTe4", "space_group": "P2/m", "property": "orbital make-up of the electronic states", "method": {"name": "r²SCAN+rVV10, with Löwdin's projections of the states", "program": "our DFT code", "known_error": "In our tests on 61 crystals, our DFT code and VASP agreed within 0.05 eV on a centre and 1 point on a share nine times in ten, but another choice of orbitals often changes a share by 10 to 60% of itself, and typically moves a centre by 0.1 eV, or by 0.3 for an early metal's d and 0.7 for a metal's p."}, "notes": ["Our DFT code projects the states on free atoms' orbitals, made orthogonal by Löwdin's method, and our own script averages over energy, so counts and shares are approximate.", "A shell's centre is the mean energy of the middle 80% of its filled states, over all its element's atoms, and its marks are the means around their 10% and 90% points. Its count includes its share of the bonds, so a formally empty shell has one too.", "Energies are from the Fermi level, and states are counted down to −12 eV, or −17 for Ge 4s, Ge 4p, Sb 5s, Sb 5p, Te 5s and Te 5p. A shell may have gaps between its marks, so its centre is a mean and needn't be a level. Weight in a distant band can pull a mark far out, and the centre too.", "Densities of states are of both spins, and are converged to about 5%, except beside narrow peaks and in dips. Those at the Fermi level are averaged over about 0.1 eV, so beside a steep edge they take in its tail.", "The rest of the states lies in shells that aren't named, such as most elements' outer s, or in no orbital, as between the atoms. Most metals' empty p shells aren't projected on, so their neighbours' counts and shares take in part of that weight.", "These states are calculated without spin–orbit coupling, which would split Sb 5p and Te 5p."], "structure": {"cell": {"a": 7.293, "b": 4.213, "c": 7.269, "beta": 109.53}, "sites": [["Ag", "1a", 0, 0, 0], ["Ag", "1e", 0.5, 0.5, 0], ["Ge", "1f", 0, 0.5, 0.5], ["Sb", "1g", 0.5, 0, 0.5], ["Te", "2m", 0.2444, 0, 0.7535], ["Te", "2n", 0.24, 0.5, 0.2422]], "relaxed_in": "r²SCAN+rVV10", "starting_structure": "a calculated one from the Alexandria database"}, "values": {"filled_shells": {"Ag 4d": {"electrons_per_atom": 9.8, "centre_eV": -4.42, "lower_mark_eV": -5.2, "upper_mark_eV": -3.1}, "Ge 4s": {"electrons_per_atom": 1.8, "centre_eV": -7.56, "lower_mark_eV": -11.3, "upper_mark_eV": -1.7}, "Ge 4p": {"electrons_per_atom": 2.2, "centre_eV": null, "lower_mark_eV": null, "upper_mark_eV": -1.2}, "Sb 5s": {"electrons_per_atom": 1.9, "centre_eV": -9.17, "lower_mark_eV": -12.8, "upper_mark_eV": -2.5}, "Sb 5p": {"electrons_per_atom": 2.8, "centre_eV": null, "lower_mark_eV": null, "upper_mark_eV": -1.5}, "Te 5s": {"electrons_per_atom": 1.8, "centre_eV": -11.38, "lower_mark_eV": -12.6, "upper_mark_eV": -6.4}, "Te 5p": {"electrons_per_atom": 4.4, "centre_eV": -2.98, "lower_mark_eV": -6.1, "upper_mark_eV": -0.7}}, "states_at_the_fermi_level_per_eV_per_atom": 0.27, "mean_states_per_eV_per_atom_in_ranges_from_the_fermi_level": {"−1.5 to 0 eV": 0.53, "−0.3 to 0 eV": 0.31, "0 to 0.3 eV": 0.26, "0 to 1.5 eV": 0.24}, "shares_at_the_fermi_level_percent": {"Te 5p": 65, "Ge 4s": 8, "Ag 4d": 7, "Sb 5s": 6, "Sb 5p": 4, "Ge 4p": 3, "Te 5s": 2, "the rest": 5}, "states_at_the_fermi_level_per_eV_per_atom_of_its_element": {"Ag 4d": 0.078, "Ge 4s": 0.18, "Ge 4p": 0.071, "Sb 5s": 0.12, "Sb 5p": 0.091, "Te 5s": 0.009, "Te 5p": 0.35}}, "ground_state": {"method": "r²SCAN+rVV10", "program": "our DFT code", "energy_above_hull_meV_per_atom": 18, "magnetic_order": "none"}, "notes_on_the_results": {"notes": ["Part of Ge 4p lies far down, among the s bands, which pull its lower mark down to −10.8 eV, and can pull its centre too, which comes out at −3.91 eV, so neither is given as a value.", "Part of Sb 5p lies far down, among the s bands, which pull its lower mark down to −9.8 eV, and can pull its centre too, which comes out at −4.12 eV, so neither is given as a value.", "Within 1.5 eV of the Fermi level the density of states, per eV and atom and averaged over about 0.1 eV, is highest (0.64) at −1.05 eV. Within 1.5 eV of the Fermi level it is lowest (0.10) at +0.65 eV."]}, "run_times": {"this_property": ["Our DFT code, r²SCAN+rVV10 single point with density of states (8 atoms, 225 k-points, 1,600-point k-mesh for the density of states): 51 s on 16 vCPUs (AMD EPYC)."]}}